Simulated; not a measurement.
{"formula": "Mg2Pb", "space_group": "Fm-3m", "property": "an insulator's gap by self-consistent GW, with excitons in the screening", "method": {"name": "QSGW with the vertex, starting from the crystal as relaxed in r²SCAN", "program": "VASP 6.6.1; our DFT code", "as_run": ["QSGW with the vertex, by VASP on top of our DFT code's G₀W₀, on the structure that r²SCAN relaxed in our DFT code, without spin–orbit coupling or phonons. Starting from HSE06, the levels and orbitals are iterated in both G and the screening, first plainly and then with the attraction between electrons and holes in the screening."], "by_quantity": ["band gap, least direct gap: QSGW with the vertex"], "in_general": "Quasiparticle self-consistent GW, with a vertex that adds the attraction between electrons and holes to its screening, and so removes most of plain QSGW's excess. A like method missed measured gaps by 0.3 eV on average over 101 crystals (Großmann and colleagues, 2025). Spin–orbit coupling and phonons, which both narrow gaps, are left out. Our DFT code calculates the first step and VASP the further cycles. Our own scripts extrapolate the first step in plane waves and k-points, add the cycles' change, corrected for their coarse mesh, and interpolate onto denser bands."}, "notes": ["QSGW with the vertex, by VASP on top of our DFT code's G₀W₀, on the structure that r²SCAN relaxed in our DFT code, without spin–orbit coupling or phonons. Starting from HSE06, the levels and orbitals are iterated in both G and the screening, first plainly and then with the attraction between electrons and holes in the screening.", "The attraction between electrons and holes makes the electrons screen more strongly, and that is what narrows the gap.", "Spin–orbit coupling on Pb can narrow the gap by tenths of an eV or more where its p or d states form a band edge, above all a degenerate one."], "values": {"band_gap_by_QSGW_with_the_vertex_in_eV": 0.1, "least_direct_gap_by_QSGW_with_the_vertex_in_eV": 0.66}, "structure": {"cell": {"a": 6.828}, "sites": [["Mg", "8c", 0.25, 0.25, 0.25], ["Pb", "4a", 0, 0, 0]], "relaxed_in": "r²SCAN", "starting_structure": "a measured one from the Crystallography Open Database"}, "notes_on_the_results": {"notes": ["Band gap by QSGW with the vertex: 0.10 eV, indirect, from Γ to X. The least direct gap is 0.66 eV, at Γ.", "Between the two edge states HSE06 gives a gap of 0.23 eV, one step of GW from it gives 0.38, QSGW gives 0.16 and QSGW with the vertex gives 0.10.", "Convergence: the first step is our DFT code's, extrapolated in its k-mesh and basis, with a remainder that is fitted to higher cutoffs in small cells. What the cycles add to it is VASP's, on 27 k-points with the screening cut off at 100 eV. A cutoff of 140 eV with more empty bands iterated changes that by −0.04 eV, which is included. The vertex's step is from 27 k-points, with 9 filled bands and 41 empty ones. The numerical error is about ±0.20 eV, its largest part from the wide broadening with which the cycles were run."], "on_the_method": {"caveats": ["The vertex's step is from 27 k-points, with 9 filled bands and 41 empty ones. The numerical error is about ±0.20 eV, its largest part from the wide broadening with which the cycles were run."], "uncertainty_of_the_calculation": {"band gap": "0.2 eV"}}}, "run_times": {"this_calculation": ["Our DFT code, G₀W₀@HSE06 quasiparticle energies with their ground state, 3 runs (3 atoms, 198 bands, 100 eV screening cutoff): from 42 s (4×4×4 k-mesh) to 75 s (128 k-points) on 4 vCPUs (Intel Xeon), summing to 2.7 min.", "Our DFT code, G₀W₀@HSE06 quasiparticle energies with their ground state, 3 runs (3 atoms, 2×2×2 k-mesh): from 59 s (779 bands, 260 eV screening cutoff) to 3.2 min (1,467 bands, 400 eV screening cutoff) on 16 vCPUs (Intel Xeon), summing to 5.4 min.", "Our DFT code, r²SCAN single point with band energies, 2 runs (3 atoms, 7×7×7 k-mesh): 3 s (bands at 3 k-points) and 7 s (bands at 9 k-points) on 4 vCPUs (Intel Xeon)."]}}